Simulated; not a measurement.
{"formula": "La4As2TeS", "space_group": "Imma", "property": "plasma frequency and Fermi velocity", "method": {"name": "r²SCAN+rVV10", "program": "The DFT code and BoltzTraP2 26.3.1", "known_error": "In our tests on 28 metals, its plasma frequencies missed the measured ones by 13% in the median and were mostly too high, most of all in the magnets Fe and FeSn, at 1.7 and 2.6 times the measured."}, "notes": ["BoltzTraP2 interpolated the bands from 3736 irreducible k-points. The sums over the Fermi surface are at 300 K, without spin–orbit coupling. The plasma frequency is Drude's, unscreened. All electrons are taken to have one mean free path λ, which isn't calculated. Correlations that make electrons heavier are left out."], "values": {"plasma_frequency_eV": 3.44, "rms_fermi_velocity_1e5_m_per_s": 5.83, "resistivity_times_mean_free_path_1e-16_ohm_m2": 25.7, "lowest_plasma_frequency_eV": 3.36, "highest_plasma_frequency_eV": 3.57, "resistivity_times_mean_free_path_along_best_axis_1e-16_ohm_m2": 24.4, "resistivity_times_mean_free_path_along_worst_axis_1e-16_ohm_m2": 26.9}, "structure": {"cell": {"a": 8.701, "b": 8.779, "c": 12.355}, "sites": [["La", "8h", 0, 0.0161, 0.2503], ["La", "8i", 0.2498, 0.25, 0.0079], ["As", "4a", 0, 0, 0], ["As", "4c", 0.25, 0.25, 0.25], ["Te", "4d", 0.25, 0.25, 0.75], ["S", "4b", 0, 0, 0.5]], "relaxed_in": "r²SCAN+rVV10", "starting_structure": "a calculated one from the Alexandria database"}, "ground_state": {"method": "r²SCAN+rVV10", "program": "dft", "energy_above_hull_meV_per_atom": 33, "magnetic_order": "none"}, "notes_on_the_results": {"notes": ["The plasma frequency is 3.57 eV along a, 3.37 along b and 3.36 along c, with a root mean square of 3.44. On their own k-mesh, these sums have 0.39 states per eV and atom at the Fermi level.", "The resistivity times λ is 24.4 × 10⁻¹⁶ Ω m² along a, 25.8 along b and 26.9 along c, with a harmonic mean of 25.7."]}, "run_times": {"this_property": ["r²SCAN+rVV10 single point with band energies, 14 runs (16 atoms, 5×5×5 k-mesh): from 29 s (bands at 38 k-points) to 4.0 min (bands at 1,245 k-points) on 16 vCPUs (Intel Xeon), summing to 23 min.", "BoltzTraP2, band interpolation and Boltzmann transport, 5 runs (16 atoms, 6 bands): from 3 s (38 irreducible k-points) to 9 s (1,331 irreducible k-points) on 4 vCPUs (Intel Xeon), summing to 21 s.", "BoltzTraP2, band interpolation and Boltzmann transport (16 atoms, 6 bands, 3,736 irreducible k-points): 38 s on 32 vCPUs (Intel Xeon).", "Together these used 6.6 vCPU-hours."]}}